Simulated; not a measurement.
{"formula": "RbTbSe2", "space_group": "R-3m", "property": "band gap under pressure", "method": {"name": "r²SCAN+rVV10, from cells of slightly less and more volume with the shape and atoms relaxed, at 0 K", "program": "our DFT code", "known_error": "In our tests of r²SCAN on nine mostly stiff crystals without moments, the gap's dE/d ln V was on average 1.0 eV from the measured one and its dE/dP 7 meV per GPa, though a soft crystal's error per GPa can be many times that; none of those tests used our PAW files with 4f in the core."}, "notes": ["With 4f held in the core, the band edges are those of the other electrons, and the real crystal may have a 4f level between them.", "The remaining notes are on the crystal's structure and ground state.", "Tb is calculated as trivalent, with its 4f electrons held in the core, so their moment and levels are left out. Its PAW file is pslibrary's, regenerated with an added f projector that was set by agreement with VASP.", "The gap in r²SCAN+rVV10 is usually too narrow, but the 4f levels that are left out, above all Pr's and Tb's, can really lie inside a wide gap, and make the real one narrower still."], "structure": {"cell": {"a": 4.207, "c": 23.691}, "sites": [["Rb", "3a", 0, 0, 0], ["Tb", "3b", 0, 0, 0.5], ["Se", "6c", 0, 0, 0.2327]], "relaxed_in": "r²SCAN+rVV10", "starting_structure": "a measured one from the Crystallography Open Database"}, "values": {"gap_slope_with_pressure_meV_per_GPa": -54.8, "gap_slope_with_log_volume_eV": 2.29, "least_direct_gap_slope_with_log_volume_eV": 2.29, "hydrostatic_bulk_modulus_GPa": 41.7}, "ground_state": {"method": "r²SCAN+rVV10", "program": "our DFT code", "energy_above_hull_meV_per_atom": 0, "band_gap_eV": 2.21, "magnetic_order_without_4f_moments": "none"}, "notes_on_the_results": {"notes": ["With 2% less and more volume (steps of 0.02 in ln V), and the shape and atoms relaxed, the pressure changes by +0.87 and −0.80 GPa, which is a bulk modulus of 41.7 GPa. Each 1% of volume changes a by 0.32% and c by 0.36%.", "The r²SCAN+rVV10 gap changes by −47 meV when squeezed and by +45 meV when stretched, so dE/d ln V is 2.29 eV and dE/dP is −54.8 meV per GPa.", "The least direct gap changes by −47 meV when squeezed and by +45 meV when stretched, so its dE/d ln V is 2.29 eV and its dE/dP is −54.9 meV per GPa."]}, "run_times": {"this_property": ["Our DFT code, r²SCAN+rVV10 relaxation in a fixed cell, 5 runs (4 atoms, 392 k-points): from 10 s (1 step) to 19 s (3 steps) on 4 vCPUs (AMD EPYC), summing to 66 s.", "Our DFT code, r²SCAN+rVV10 single point with band energies, 3 runs (4 atoms, bands at 39 k-points): from 8 s to 9 s (both of those: 100 k-points) on 4 vCPUs (AMD EPYC), summing to 25 s.", "Together these used 6.1 vCPU-minutes."]}}